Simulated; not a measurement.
{"formula": "ScHf", "space_group": "R-3m", "property": "Bader charges", "method": {"name": "r²SCAN, with Bader's analysis of the density", "program": "our DFT code", "known_error": "In our tests on over 100 crystals, our DFT code's and VASP's mean charges of an element differed by 0.01 e in the median, and by about 0.3 e at most, in perchlorates, where our DFT code's match a calculation with all the electrons."}, "notes": ["A Bader charge is not an oxidation state: in a salt it's usually smaller, and in an alloy it also counts how the atoms share the space.", "Our own script averages the atoms' charges, and gives any maximum of the density on a bond between two like atoms of a non-metal or metalloid to those atoms.", "Electrons between the atoms, as in an electride, count as an atom's unless the density has a maximum there.", "The values leave out spin–orbit coupling.", "The remaining notes are on the crystal's structure and ground state.", "r²SCAN can give a metal moments that are too large, or that the real one lacks, and can choose the wrong order."], "caution": "The crystal's structure or ground state is in some doubt; see the notes after the results.", "values": {"mean_charges_e": {"Sc": 0.72, "Hf": -0.53}, "mean_basin_volumes_Å3": {"Sc": 18.1, "Hf": 27.3}, "electrons_outside_the_atoms_per_formula_unit": 0.18}, "structure": {"cell": {"a": 3.217, "c": 31.491}, "sites": [["Sc", "6c", 0, 0, 0.1232], ["Hf", "6c", 0, 0, 0.2941]], "relaxed_in": "r²SCAN", "starting_structure": "a calculated one from the Alexandria database"}, "ground_state": {"method": "r²SCAN", "program": "our DFT code", "energy_above_hull_meV_per_atom": 53, "magnetic_order": "antiferromagnetic"}, "notes_on_the_results": {"notes": ["The density has maxima away from the nuclei, whose 0.18 electrons per formula unit belong to no atom.", "The basins leave out 3% of the cell, where the density is under 0.001 electrons per bohr³ or belongs to no atom.", "The remaining notes are on the crystal's structure and ground state.", "Another structure of this formula, one from the Materials Project in space group P-6m2, lies 14 meV per atom below the crystal."]}, "run_times": {"this_property": ["Our DFT code, r²SCAN single point with Bader charges (8 atoms, 1,323 k-points, spin-polarised): 76 s on 16 vCPUs (Intel Xeon)."]}}